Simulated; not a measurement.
{"formula": "NbFe3Al2", "space_group": "C2/m", "property": "magnetic ground state among collinear orders", "method": {"name": "r²SCAN", "program": "dft", "known_error": "On metals of V to Ni other than oxides and halides in our tests, it told rightly whether a magnet has a net moment or is an antiferromagnet in 82 of 96, made strong magnets' net moments 14% too large on average, and gave moments to 13 of 22 that have no magnetic order. Its competing phases and elements may have used any of our builds. Put on one zero, their energies agreed within 0.13 meV per atom in nine of ten, but about one magnetic run in fifty ended in another state."}, "notes": ["The moments are spins alone, and a site's is that within a sphere whose radius is about 0.4 of its atom's shortest bond.", "A label such as Fe1 counts that element's sites, in the structure's order.", "r²SCAN puts the magnetic metals Cr, Fe and Co too low in energy beside many of their compounds, so one that has been made can seem unstable, most of all where that element is among its competing phases.", "Plain r²SCAN's moments in the antiferromagnetic metals that we tested were about right where the measured ones are large, but 1 to 2 μB too high where those are about 2 μB or less. Plain r²SCAN also gives moments, small or large, to many metals that have no magnetic order."], "caution": "Some of these results are doubtful; see the notes after them.", "values": {"magnetic_order": "antiferromagnetic", "kind_of_order_is_decided_in_this_method": true, "net_moment_μB_per_formula_unit": 0.0, "site_moments_μB": {"Nb": [0.03, -0.03], "Fe1": [1.97, -1.97], "Fe3": [2.29, -2.29], "Fe2": [1.9, -1.9], "Al2": [0.05, -0.05]}, "list_of_orders": [{"order": "spins opposed in 1/3 of the Fe3–Fe3 pairs at 2.87 Å, 1/3 of the Fe2–Fe2 pairs at 2.98 Å, 1/3 of the Fe1–Fe2 pairs at 3.01 Å and 1/3 of the Fe1–Fe3 pairs at 3.01 Å", "energy_meV_per_magnetic_atom": -59}, {"order": "the ground state's order (spins opposed in 2/3 of the Fe3–Fe3 pairs at 2.87 Å, 1/3 of the Fe2–Fe2 pairs at 2.98 Å, 1/3 of the Fe1–Fe2 pairs at 3.01 Å and 1/3 of the Fe1–Fe3 pairs at 3.01 Å)", "energy_meV_per_magnetic_atom": -47}, {"order": "spins opposed in none of the Fe3–Fe3 pairs at 2.87 Å, none of the Fe2–Fe2 pairs at 2.98 Å, all of the Fe1–Fe2 pairs at 3.01 Å and none of the Fe1–Fe3 pairs at 3.01 Å", "energy_meV_per_magnetic_atom": 0}, {"order": "spins opposed in all of the Fe3–Fe3 pairs at 2.87 Å, all of the Fe2–Fe2 pairs at 2.98 Å, none of the Fe1–Fe2 pairs at 3.01 Å and all of the Fe1–Fe3 pairs at 3.01 Å (0.5 to 1.9 μB on Fe)", "energy_meV_per_magnetic_atom": 45}]}, "structure": {"cell": {"a": 7.191, "b": 4.266, "c": 10.342, "beta": 92.45}, "sites": [["Nb", "4i", 0.3398, 0, 0.1673], ["Fe", "4i", 0.0087, 0, 0.2549], ["Fe", "4i", 0.3299, 0, 0.9164], ["Fe", "4i", 0.3524, 0, 0.4264], ["Al", "2a", 0, 0, 0], ["Al", "2c", 0, 0, 0.5], ["Al", "4i", 0.3201, 0, 0.67]], "relaxed_in": "r²SCAN", "starting_structure": "a calculated one from the Alexandria database"}, "ground_state": {"method": "r²SCAN", "program": "dft", "energy_above_hull_meV_per_atom": 81}, "notes_on_the_results": {"notes": ["By their coarse meshes of k-points, the list's energies can be several meV off.", "The crystal's relaxation began in space group P-3m1 with 12 atoms in the primitive cell, and didn't keep that symmetry.", "Spins are parallel out to 2.56 Å, and opposed in all of the Fe2–Fe2 pairs at 2.93 Å and in all of the Fe1–Fe2 pairs at 2.95 Å.", "This is the lowest state found from 49 collinear starts. The list's distances and energies, per Fe, are from rougher runs with fewer k-points, on one structure from earlier in the search, far from the final one. With the two compared states relaxed and with the full k-points, this state lies 47 meV per Fe below the state whose large Fe spins are parallel. The order that is lowest in the list ends 0.4 meV per Fe above this one. The list leaves out further states, from +15.3 up.", "In the relaxed state with parallel spins, an ion's moment is under half of its size here, so that difference isn't a coupling of the spins."]}}